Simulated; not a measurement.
{"formula": "KFe(SO4)2·H2O", "space_group": "P2_1/m", "property": "electronic permittivity and Born charges", "method": {"name": "HSE06 perturbation theory, with the ions held, on the structure from r²SCAN+U (U = 2.5 eV on Fe), in its magnetic order and averaged over that order's domains", "program": "dft", "known_error": "In our tests of HSE06 on 15 magnetic insulators, beside four in which it gave no value or didn't finish, the electronic permittivity was typically 6% from the measured one, and no crystal's mean error was much over 10%, except in two compounds of Eu, whose values were 20 and 51% too high, but no tested crystal was molecular or hydrogen-bonded."}, "notes": ["The indices and the reflectance, at normal incidence, hold well below the gap and above the vibrations, and the polarisability is by Clausius and Mossotti's relation. A single permittivity is a mean over directions, and the single index and the reflectance follow from the mean electronic permittivity. The principal indices are listed lowest first, and the birefringence is their spread.", "Tensors have x along a and y in the plane of a and b, and a Born tensor is that of the atom at its site's listed position, with a row for each direction of the field. An element's sites are numbered in the structure's order.", "The structure's stability wasn't tested in HSE06.", "The remaining notes are on the crystal's structure and ground state.", "In our tests on oxides, the gap in r²SCAN with a U missed measured ones by 0.5 eV on average, and was about as often too wide as too narrow.", "r²SCAN+U can choose the wrong magnetic order, or give one to a crystal that really has none."], "structure": {"cell": {"a": 7.928, "b": 5.149, "c": 9.082, "beta": 102.76}, "sites": [["K", "2e", 0.0758, 0.25, 0.2151], ["Fe", "2e", 0.5892, 0.25, 0.2255], ["H", "4f", 0.3279, 0.596, 0.5001], ["S", "2e", 0.163, 0.25, 0.6553], ["S", "2e", 0.6567, 0.25, 0.8819], ["O", "2e", 0.2402, 0.25, 0.5226], ["O", "2e", 0.5604, 0.25, 0.0042], ["O", "2e", 0.6096, 0.25, 0.4542], ["O", "2e", 0.8426, 0.25, 0.9362], ["O", "2e", 0.9757, 0.25, 0.6216], ["O", "4f", 0.226, 0.0164, 0.7519], ["O", "4f", 0.3973, 0.5158, 0.2142]], "relaxed_in": "r²SCAN+U (U = 2.5 eV on Fe)", "starting_structure": "a measured one from the Crystallography Open Database"}, "values": {"electronic_permittivity": 2.67, "refractive_index": 1.63, "principal_refractive_indices": [1.563, 1.629, 1.704], "birefringence": 0.141, "reflectance_below_the_gap": 0.058, "electronic_polarisability_Å3_per_formula_unit": 15.4, "electronic_permittivity_tensor": [[2.54, 0, 0.11], [0, 2.9, 0], [0.11, 0, 2.56]], "born_charges_e": [{"site": "K", "mean": 1.26, "tensor": [[1.43, 0, -0.04], [0, 1.18, 0], [-0.03, 0, 1.18]]}, {"site": "Fe", "mean": 3.74, "tensor": [[3.17, 0, 0.02], [0, 4.53, 0], [0.85, 0, 3.53]]}, {"site": "H", "mean": 0.6, "tensor": [[0.52, 0.14, -0.05], [0.19, 0.83, 0.02], [-0.05, 0.05, 0.46]]}, {"site": "S1", "mean": 3.93, "tensor": [[3.39, 0, 0.84], [0, 4.86, 0], [0.3, 0, 3.55]]}, {"site": "S2", "mean": 3.95, "tensor": [[3.36, 0, 0.68], [0, 4.48, 0], [-0.74, 0, 4.01]]}, {"site": "O1", "mean": -1.43, "tensor": [[-1.16, 0, 0.2], [0, -1.43, 0], [0.47, 0, -1.69]]}, {"site": "O2", "mean": -1.64, "tensor": [[-1.14, 0, 0.44], [0, -0.99, 0], [1.01, 0, -2.79]]}, {"site": "O3", "mean": -1.08, "tensor": [[-0.72, 0, 0.1], [0, -1.17, 0], [0.11, 0, -1.35]]}, {"site": "O4", "mean": -1.36, "tensor": [[-1.94, 0, -0.46], [0, -1.07, 0], [-0.15, 0, -1.07]]}, {"site": "O5", "mean": -1.41, "tensor": [[-2.02, 0, -0.33], [0, -1.18, 0], [-0.46, 0, -1.02]]}, {"site": "O6", "mean": -1.82, "tensor": [[-1.34, 0.64, -0.39], [0.89, -2.84, 0.95], [-0.46, 0.79, -1.28]]}, {"site": "O7", "mean": -1.77, "tensor": [[-1.37, 0.62, -0.28], [0.73, -2.6, 0.78], [-0.16, 0.71, -1.34]]}]}, "measured": ["Measured: refractive index 1.65 (krausite, at 589 nm, single listed value).", "Measured: refractive index 1.65 (krausite, at 589 nm, single value)."], "ground_state": {"method": "r²SCAN+U", "program": "dft", "energy_above_hull_meV_per_atom": 0, "magnetic_order": "antiferromagnetic"}, "run_times": {"this_property": ["HSE06 single point (60 atoms, 8 k-points, spin-polarised): 2.7 min on 16 vCPUs (Intel Xeon).", "HSE06 DFPT permittivity and Born charges with their ground state (60 atoms, 8 k-points, further k-points of its own for the field's response, spin-polarised): 18 min on 32 vCPUs (Intel Xeon).", "Together these used 10 vCPU-hours."]}}